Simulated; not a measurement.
{"material": "amorphous ZrO₂", "defect": "Ni in place of Zr", "method": "These results are calculated by density functional theory, in the hybrid HSE06 unless a key names another functional. The film is modelled by 6 periodic cells, with no surface, which were chosen from 12 for a low energy and a wide gap. First the learned potential PET-MAD-S 1.6 quenched them from the melt at about 70 K/ps, with springs to keep hot anions from pairing. r²SCAN then aged each by keeping whichever of over 100 local disturbances lowered it, and r²SCAN+rVV10 relaxed it to zero stress. Plain r²SCAN then relaxed its atoms once more. Each site is a random Zr atom of a cell. The film only relaxes about the defect, and isn't melted or annealed with it, so an impurity that was there during growth may be bonded otherwise. Our plane-wave PAW DFT code relaxed each charge at fixed volume and spin, first in r²SCAN (500 eV) from distorted starts and from the neighbouring charges' structures, and then in HSE06 (450 eV) from the best of those, and at some sites also from the bond that two holes make in the cell with nothing added, at Γ. Spin–orbit coupling and zero-point motion are left out. Charged cells have Kumagai and Oba's correction, and vertical levels that of Gake et al., both in our own code, with the film's dielectric constants from perturbation theory in r²SCAN, at Γ in one to three of its cells. A carrier that is trapped away from the defect gets a point charge of its own, even in a neutral cell. Where such a neutral has one pair and no spin, the defect's point charge is shifted by the dipole of the ions' moves. With a distant carrier the correction is rough, and can be off by more than the error stated below.", "known_error": "In our tests, mostly on vacancies, H and main-group guests in oxides and nitrides, a site's thermodynamic level in HSE06 moved by 0.05 eV in VASP at the same structures (root mean square), by 0.2 in a cell four times as large, and by 0.2 with 60% more starts, which moved a mean of six sites by 0.1. Most hardly moved, and a few by 1 eV or more. Those starts moved HSE06's vertical levels by 0.4 eV, and formation energies in both HSE06 and r²SCAN by 0.2, apart from two sites in Si₃N₄. Where we compared them, HSE06's gaps of such cells lay from about 1.5 eV under measured ones (SiO₂ and AlN) to about 1 over (Nb₂O₅), so whether a level near an edge is in a real film's gap isn't settled.", "check_against_measurements": "In HSE06, eleven vertical levels in amorphous oxides were 0.9 eV from measured absorption, photoemission and detrapping energies (root mean square), which misses our bar of 0.6, though an absorption also has the attraction that these leave out. The error in a change was 1.2 eV, against 2.1 for predicting none. HSE06's thermodynamic levels in two silicate glasses failed against redox potentials in melts: under 80% of pairs were in order, and changes were worse than predicting none. A melt compensates each charge and these cells don't, and the errors follow the defect's charge, by about 1 eV for each unit.", "definitions": "A level is the Fermi level at which two relaxed charges are equal in energy, whatever barrier lies between them. A vertical level keeps the atoms of its first charge, and has no attraction between electron and hole. Each method's edges are its own highest filled and lowest empty levels of the same cell with nothing added. They can be tail states, and they and the film's own traps can lie on the miscoordinated atoms that a fast quench leaves. U is the level at which a charge gains an electron less that at which it loses one. It is given only at sites where every carrier is on or beside the defect, and the spin on the Ni changes in both steps with no bond between anions made or broken, so its mean needn't be the difference of the mean levels. A carrier counts as spread if under about half of it lies in a sphere of 15 atoms' volume. So small a cell can't hold a shallow, hydrogen-like state. A state with no unpaired electron is spin-restricted. Some vertical levels' final states were also tried with two unpaired electrons, of parallel or opposed spins, and the lowest that is on or beside the defect counts. Each method has its own state of each charge, which is the lowest that it found before any correction, except that one with a spread carrier has to be 0.7 eV lower to count, and one with a carrier trapped elsewhere 0.5 eV. Charges that weren't tried can be lower, as the film itself can trap further carriers. A bond is any contact within 0.45 Å of the covalent radii's sum that no third atom bridges at over 80°. But two cations, or two anions, that have two N or O neighbours in common count as bonded only if they share a filled orbital near the gap. Formation energies have the Fermi level at the method's own valence edge, and exchange atoms with fcc Ni and ω-Zr. They leave out what the glass itself gained, where undoing the defect shows a gain. If the Ni held all the change, its formal valence would be the charge plus 4. An atom's spin or share is that in its Voronoi cell. Where a state lists contacts between the film's cations, two that have an N or O neighbour in common appear only if they share a filled orbital near the gap. A real bond can be missing from that list.", "charges_tried": ["+1", "0", "−1", "−2", "−3"], "site": "5 of 6", "place_angstrom": [8.42, 3.24, 0.89], "bonds_of_the_Zr_that_was_there_in_r2scan": "O at 2.05, O at 2.06, O at 2.11, O at 2.17, O at 2.30, O at 2.39, O at 2.41, O at 2.57 Å", "the_host_cells_atoms_by_number_of_bonds_in_r2scan": {"O": {"2": 2, "3": 42, "4": 27, "5": 1}, "Zr": {"5": 1, "6": 13, "7": 16, "8": 6}}, "structure_before_relaxing_made_from_the_r2scan_host": {"lattice_angstrom": [[11.204, 0.225, 0.148], [0.222, 10.818, -0.21], [0.147, -0.21, 11.094]], "positions_angstrom": {"O1": [10.89, 10.2, 6.5], "O2": [0.36, 4.47, 8.98], "O3": [2.7, 1.7, 4.26], "O4": [1.97, 10.28, 7.81], "O5": [10.08, 2.82, 10.54], "O6": [5.48, 2.83, 4.78], "O7": [5.04, 0.45, 3.21], "O8": [6.17, 8.89, 4.09], "O9": [1.92, 9.09, 10.5], "O10": [4.14, 3.15, 9.76], "O11": [0.84, 1.11, 2.37], "O12": [7.77, 1.85, 2.73], "O13": [2.63, 1.55, 0.39], "O14": [1.19, 3.8, 0.32], "O15": [4.67, 7.08, 9.78], "O16": [3.24, 2.9, 6.46], "O17": [1.28, 7.68, 4.29], "O18": [2.52, 5.21, 7.84], "O19": [7.47, 0.06, 6.06], "O20": [2.7, 5.44, 1.47], "O21": [10.28, 1.81, 4.56], "O22": [6.87, 7.38, 0.7], "O23": [0.3, 4.13, 6.04], "O24": [10.19, 2.56, 7.76], "O25": [10.8, 9.93, 1.43], "O26": [4.38, 7.54, 1.71], "O27": [7.12, 6.85, 3.22], "O28": [11.03, 7.25, 10.78], "O29": [4.79, 0.23, 5.97], "O30": [9.69, 4.94, 4.52], "O31": [9.7, 10.87, 9.05], "O32": [9.7, 5.46, 0.85], "O33": [10.07, 2.91, 2.05], "O34": [9.14, 7.84, 1.9], "O35": [2.51, 10.11, 5.38], "O36": [2.15, 5.13, 4.26], "O37": [9.0, 8.88, 10.55], "O38": [9.23, 0.97, 0.76], "O39": [6.36, 2.26, 7.9], "O40": [8.51, 8.19, 6.68], "O41": [6.8, 10.05, 9.03], "O42": [8.43, 10.26, 3.4], "O43": [9.81, 7.74, 4.38], "O44": [4.18, 0.34, 8.48], "O45": [7.2, 5.64, 5.64], "O46": [0.42, 6.78, 6.59], "O47": [3.89, 7.79, 4.62], "O48": [4.35, 9.53, 10.66], "O49": [1.83, 1.82, 8.64], "O50": [10.95, 10.18, 3.94], "O51": [1.6, 7.66, 1.62], "O52": [2.91, 10.03, 2.82], "O53": [8.48, 4.42, 7.31], "O54": [7.82, 2.66, 5.45], "O55": [4.72, 5.53, 3.45], "O56": [4.66, 5.13, 5.95], "O57": [5.74, 7.42, 6.9], "O58": [7.32, 7.23, 9.29], "O59": [0.99, 1.46, 6.32], "O60": [2.79, 7.69, 7.61], "O61": [0.53, 0.34, 10.2], "O62": [7.14, 1.96, 10.75], "O63": [0.31, 8.46, 8.47], "O64": [6.81, 9.99, 0.74], "O65": [9.6, 6.25, 8.82], "O66": [7.54, 4.67, 2.09], "O67": [2.15, 6.25, 10.26], "O68": [5.98, 4.94, 8.21], "O69": [3.77, 3.03, 2.38], "O70": [11.19, 6.23, 2.79], "O71": [7.97, 4.44, 10.28], "O72": [5.27, 4.54, 0.44], "Zr73": [6.42, 3.89, 6.37], "Zr74": [3.07, 7.94, 0.08], "Zr75": [6.74, 1.24, 4.27], "Zr76": [5.82, 5.89, 1.76], "Zr77": [6.13, 8.51, 10.31], "Zr78": [9.62, 4.12, 9.04], "Zr79": [3.2, 1.03, 2.34], "Zr80": [0.26, 2.06, 0.53], "Zr81": [7.96, 0.06, 10.62], "Zr82": [11.11, 0.8, 8.26], "Zr83": [11.08, 8.49, 2.81], "Zr84": [0.84, 6.49, 8.65], "Zr85": [8.92, 6.85, 10.73], "Zr86": [10.99, 9.47, 10.43], "Zr87": [6.07, 3.49, 9.68], "Zr88": [9.68, 0.8, 2.75], "Zr89": [4.27, 6.28, 7.85], "Zr90": [3.67, 3.69, 4.51], "Zr91": [6.09, 0.3, 7.6], "Zr92": [0.67, 5.75, 0.69], "Zr93": [7.34, 8.83, 2.36], "Zr94": [0.93, 0.61, 4.47], "Zr95": [1.55, 3.49, 7.53], "Zr96": [9.26, 9.5, 5.44], "Zr97": [7.84, 6.55, 7.5], "Zr98": [3.29, 3.73, 0.51], "Zr99": [2.96, 0.88, 6.88], "Zr100": [2.69, -0.08, 9.9], "Zr101": [9.7, 3.31, 5.79], "Zr102": [1.42, 8.63, 6.53], "Zr103": [9.01, 5.92, 2.86], "Zr104": [5.75, 6.85, 4.9], "Zr105": [2.85, 6.77, 3.14], "Zr106": [4.32, 9.78, 4.24], "Zr107": [0.25, 5.83, 4.84], "Ni108": [8.42, 3.24, 0.89]}}, "gap_in_hse06_ev": 5.26, "gap_in_r2scan_ev": 4.09, "levels": [{"charges": "+1/0", "above_valence_edge_in_hse06_ev": null, "below_conduction_edge_in_hse06_ev": null, "notes_on_hse06": ["Here there is no value, as at charge +1 two holes may do better in the bond that they make in the cell with nothing added, which the search didn't settle."]}, {"charges": "0/−1", "above_valence_edge_in_hse06_ev": 1.25, "below_conduction_edge_in_hse06_ev": 4.01, "above_valence_edge_in_r2scan_ev": 1.1, "notes_on_hse06": ["Here the spin changes on the atoms beside the Ni, and hardly on the Ni itself."]}, {"charges": "−1/−2", "above_valence_edge_in_hse06_ev": 2.23, "below_conduction_edge_in_hse06_ev": 3.03, "above_valence_edge_in_r2scan_ev": 1.89}, {"charges": "−2/−3", "above_valence_edge_in_hse06_ev": 4.68, "below_conduction_edge_in_hse06_ev": 0.58, "above_valence_edge_in_r2scan_ev": 3.85}], "vertical_levels": [{"from_charge": "0", "to_charge": "−1", "above_valence_edge_in_hse06_ev": 2.44, "below_conduction_edge_in_hse06_ev": 2.82}, {"from_charge": "−1", "to_charge": "0", "above_valence_edge_in_hse06_ev": 0.21, "below_conduction_edge_in_hse06_ev": 5.05}, {"from_charge": "−1", "to_charge": "−2", "above_valence_edge_in_hse06_ev": 3.95, "below_conduction_edge_in_hse06_ev": 1.31}, {"from_charge": "−2", "to_charge": "−1", "above_valence_edge_in_hse06_ev": 0.51, "below_conduction_edge_in_hse06_ev": 4.75}, {"from_charge": "−3", "to_charge": "−2", "above_valence_edge_in_hse06_ev": 3.43, "below_conduction_edge_in_hse06_ev": 1.83}], "u_by_charge_in_hse06_ev": {"−2": 2.44}, "states_in_hse06": [{"charge": "+1", "unpaired_electrons": 1, "carriers": "on or beside the defect", "lowest_of_the_charges_tried_at_fermi_levels": "unknown, as one charge has no reliable energy", "bonds_of_the_added_Ni": "O at 1.82, O at 1.82, O at 1.84, O at 1.85, O at 1.85, O at 1.98 Å", "atoms_with_most_spin": [{"atom": "O33", "spin": 0.85, "from_the_added_atom_angstrom": 1.8, "bonds": "Ni at 1.85, Zr at 2.38, Zr at 2.56 Å"}], "other_minima": [{"uncorrected_energy_over_this_in_hse06_ev": 0.61, "unpaired_electrons": 3}, {"uncorrected_energy_over_this_in_hse06_ev": 0.84, "unpaired_electrons": 1}, {"uncorrected_energy_over_this_in_hse06_ev": 1.0, "unpaired_electrons": 1}], "unpaired_electrons_tried_in_either_method": [1, 3, 5], "starts": {"HSE06": 7, "r²SCAN": 20}, "largest_force_ev_per_angstrom": 0.033, "relaxed_positions_of_atoms_that_moved_over_0.15_angstrom": {"O3": [2.69, 1.79, 3.98], "O5": [9.96, 2.96, 10.47], "O7": [5.17, 0.33, 3.25], "O9": [1.97, 9.25, 10.5], "O10": [4.41, 2.51, 10.13], "O11": [0.38, 1.24, 2.35], "O12": [7.93, 1.62, 3.0], "O13": [2.43, 1.54, 0.54], "O15": [4.65, 7.43, 9.75], "O18": [2.67, 5.15, 7.91], "O22": [6.79, 7.52, 0.68], "O25": [10.78, 9.77, 1.45], "O27": [7.09, 6.7, 3.18], "O32": [9.63, 5.41, 0.68], "O33": [9.62, 3.44, 1.87], "O34": [9.1, 7.69, 1.9], "O38": [9.53, 0.99, 0.83], "O41": [6.89, 10.33, 9.2], "O42": [8.53, 9.98, 3.5], "O48": [4.39, 9.79, 10.93], "O49": [1.97, 1.89, 8.56], "O52": [2.9, 10.2, 2.83], "O58": [7.28, 7.43, 9.29], "O61": [0.56, 0.47, 10.12], "O62": [7.44, 2.3, 10.94], "O64": [6.98, 10.13, 0.82], "O66": [7.45, 4.76, 1.66], "O69": [3.98, 3.01, 2.24], "O71": [7.96, 4.62, 10.14], "O72": [5.0, 4.85, 0.13], "Zr74": [3.07, 8.1, 0.11], "Zr75": [6.76, 1.21, 4.44], "Zr76": [5.72, 5.94, 1.62], "Zr77": [6.17, 8.76, 10.37], "Zr78": [9.68, 4.23, 8.91], "Zr79": [3.54, 0.98, 2.25], "Zr80": [0.1, 2.03, 0.52], "Zr81": [8.09, 0.32, 10.78], "Zr85": [8.89, 7.0, 10.66], "Zr88": [9.66, 0.61, 2.85], "Zr100": [2.72, 0.09, 9.93], "Zr103": [8.95, 5.75, 2.77], "Ni108": [8.54, 3.93, 0.45]}}, {"charge": "0", "unpaired_electrons": 2, "carriers": "on or beside the defect", "lowest_of_the_charges_tried_at_fermi_levels": "unknown, as one charge has no reliable energy", "formation_energy_in_r2scan_ev": 9.17, "bonds_of_the_added_Ni": "O at 1.82, O at 1.83, O at 1.84, O at 1.85, O at 2.02 Å", "atoms_with_most_spin": [{"atom": "Ni108", "spin": 0.93}, {"atom": "O33", "spin": 0.79, "from_the_added_atom_angstrom": 1.8, "bonds": "Ni at 1.82, Zr at 2.35, Zr at 2.52 Å"}, {"atom": "O32", "spin": 0.23, "from_the_added_atom_angstrom": 2.0, "bonds": "Ni at 2.02, Zr at 2.20, Zr at 2.21, Zr at 2.23 Å"}], "other_minima": [{"uncorrected_energy_over_this_in_hse06_ev": 0.04, "unpaired_electrons": 0}], "unpaired_electrons_tried_in_either_method": [0, 2, 4], "starts": {"HSE06": 4, "r²SCAN": 14}, "largest_force_ev_per_angstrom": 0.02, "relaxed_positions_of_atoms_that_moved_over_0.15_angstrom": {"O3": [2.67, 1.83, 4.01], "O5": [9.95, 2.89, 10.49], "O7": [5.16, 0.35, 3.27], "O10": [4.2, 2.82, 9.9], "O11": [0.39, 1.23, 2.33], "O12": [7.91, 1.62, 3.0], "O15": [4.67, 7.32, 9.74], "O32": [9.76, 5.54, 0.68], "O33": [9.74, 3.52, 1.9], "O38": [9.46, 1.01, 0.86], "O41": [6.89, 10.19, 9.14], "O42": [8.52, 10.0, 3.52], "O48": [4.39, 9.68, 10.84], "O52": [2.88, 10.22, 2.85], "O64": [6.96, 10.07, 0.82], "O66": [7.51, 4.75, 1.74], "O69": [3.99, 3.03, 2.26], "O72": [5.08, 4.76, 0.24], "Zr75": [6.76, 1.19, 4.45], "Zr77": [6.18, 8.67, 10.36], "Zr79": [3.53, 1.03, 2.3], "Zr80": [0.07, 2.03, 0.51], "Zr81": [8.06, 0.26, 10.75], "Zr88": [9.65, 0.61, 2.84], "Zr103": [9.01, 5.77, 2.77], "Ni108": [8.59, 3.89, 0.54]}}, {"charge": "−1", "unpaired_electrons": 1, "carriers": "on or beside the defect", "lowest_of_the_charges_tried_at_fermi_levels": "unknown, as one charge has no reliable energy", "formation_energy_in_r2scan_ev": 10.27, "correction_included_in_hse06_ev": 0.21, "bonds_of_the_added_Ni": "O at 1.84, O at 1.84, O at 1.84, O at 1.89, O at 2.00 Å", "atoms_with_most_spin": [{"atom": "Ni108", "spin": 0.93}, {"atom": "O32", "spin": 0.12, "from_the_added_atom_angstrom": 2.0, "bonds": "Ni at 2.00, Zr at 2.15, Zr at 2.21, Zr at 2.24 Å"}], "other_minima": [{"uncorrected_energy_over_this_in_hse06_ev": 0.53, "unpaired_electrons": 1}, {"uncorrected_energy_over_this_in_hse06_ev": 0.72, "unpaired_electrons": 3}], "unpaired_electrons_tried_in_either_method": [1, 3], "starts": {"HSE06": 4, "r²SCAN": 18}, "largest_force_ev_per_angstrom": 0.01, "relaxed_positions_of_atoms_that_moved_over_0.15_angstrom": {"O3": [2.65, 1.82, 4.08], "O5": [9.91, 2.84, 10.45], "O11": [0.45, 1.18, 2.33], "O12": [7.81, 1.52, 3.0], "O13": [2.78, 1.52, 0.47], "O25": [10.79, 9.78, 1.47], "O27": [7.16, 6.7, 3.21], "O32": [9.75, 5.54, 0.6], "O33": [9.76, 3.36, 1.92], "O34": [9.15, 7.68, 1.94], "O38": [9.41, 0.91, 0.83], "O42": [8.56, 9.95, 3.52], "O43": [9.95, 7.7, 4.51], "O52": [2.88, 10.21, 2.88], "O62": [6.99, 1.88, 10.55], "O66": [7.54, 4.7, 1.78], "O69": [3.93, 3.06, 2.34], "O72": [5.17, 4.63, 0.34], "Zr75": [6.72, 1.18, 4.49], "Zr79": [3.5, 1.07, 2.35], "Zr80": [-0.06, 2.14, 0.6], "Zr81": [8.02, 0.21, 10.74], "Zr88": [9.63, 0.65, 2.84], "Zr103": [9.06, 5.68, 2.73], "Ni108": [8.64, 3.89, 0.56]}}, {"charge": "−2", "unpaired_electrons": 2, "carriers": "on or beside the defect", "lowest_of_the_charges_tried_at_fermi_levels": "unknown, as one charge has no reliable energy", "formation_energy_in_r2scan_ev": 12.16, "correction_included_in_hse06_ev": 0.46, "bonds_of_the_added_Ni": "O at 1.95, O at 2.01, O at 2.02, O at 2.09, O at 2.10 Å", "atoms_with_most_spin": [{"atom": "Ni108", "spin": 1.74}], "unpaired_electrons_tried_in_either_method": [0, 2], "starts": {"HSE06": 2, "r²SCAN": 18}, "largest_force_ev_per_angstrom": 0.039, "relaxed_positions_of_atoms_that_moved_over_0.15_angstrom": {"O1": [10.82, 10.26, 6.63], "O3": [2.6, 1.89, 4.09], "O4": [1.9, 10.39, 7.95], "O5": [10.27, 2.56, 10.11], "O7": [5.12, 0.4, 3.35], "O11": [0.45, 1.16, 2.35], "O12": [7.8, 1.64, 2.98], "O13": [2.9, 1.49, 0.5], "O17": [1.33, 7.6, 4.13], "O25": [10.69, 9.83, 1.47], "O27": [7.15, 6.69, 3.21], "O31": [9.8, 10.84, 9.25], "O32": [9.85, 5.47, 0.47], "O33": [9.82, 3.43, 2.04], "O34": [9.18, 7.58, 1.93], "O38": [9.25, 1.12, 0.93], "O42": [8.54, 10.01, 3.53], "O43": [10.01, 7.79, 4.54], "O52": [2.88, 10.24, 2.95], "O61": [0.62, 0.37, 10.42], "O64": [6.92, 9.96, 0.85], "O66": [7.39, 4.53, 1.91], "O69": [3.96, 3.08, 2.36], "O70": [11.21, 6.11, 2.7], "O71": [7.91, 4.58, 10.05], "O72": [5.18, 4.66, 0.33], "Zr75": [6.72, 1.19, 4.52], "Zr79": [3.48, 1.11, 2.41], "Zr80": [-0.11, 2.23, 0.61], "Zr81": [8.0, 0.09, 10.77], "Zr82": [11.09, 1.05, 8.53], "Zr88": [9.68, 0.65, 2.89], "Zr93": [7.46, 8.64, 2.42], "Zr100": [2.7, -0.07, 10.05], "Zr102": [1.34, 8.77, 6.68], "Zr103": [9.13, 5.39, 2.52], "Ni108": [8.05, 2.78, 1.34]}}, {"charge": "−3", "unpaired_electrons": 1, "carriers": "on or beside the defect", "lowest_of_the_charges_tried_at_fermi_levels": "unknown, as one charge has no reliable energy", "formation_energy_in_r2scan_ev": 16.0, "correction_included_in_hse06_ev": 0.95, "bonds_of_the_added_Ni": "O at 2.02, O at 2.09, O at 2.12, O at 2.14 Å", "atoms_with_most_spin": [{"atom": "Ni108", "spin": 0.95}], "other_minima": [{"uncorrected_energy_over_this_in_hse06_ev": 0.2, "unpaired_electrons": 1}, {"uncorrected_energy_over_this_in_hse06_ev": 0.28, "unpaired_electrons": 1, "carriers": "some trapped elsewhere in the film"}, {"uncorrected_energy_over_this_in_hse06_ev": 0.54, "unpaired_electrons": 3, "carriers": "some trapped elsewhere in the film"}], "unpaired_electrons_tried_in_either_method": [1, 3], "starts": {"HSE06": 4, "r²SCAN": 17}, "largest_force_ev_per_angstrom": 0.008, "relaxed_positions_of_atoms_that_moved_over_0.15_angstrom": {"O3": [2.59, 1.91, 4.12], "O4": [1.9, 10.39, 7.95], "O5": [10.33, 2.54, 10.08], "O11": [0.5, 1.15, 2.35], "O12": [7.82, 1.41, 3.13], "O13": [2.94, 1.5, 0.46], "O17": [1.32, 7.59, 4.12], "O25": [10.71, 9.8, 1.47], "O31": [9.8, 10.84, 9.26], "O32": [9.9, 5.4, 0.41], "O33": [9.89, 3.39, 2.12], "O34": [9.16, 7.49, 1.9], "O38": [9.28, 1.1, 0.95], "O41": [6.86, 10.11, 9.16], "O42": [8.7, 9.8, 3.49], "O43": [10.03, 7.74, 4.58], "O50": [11.14, 10.13, 3.98], "O52": [2.87, 10.25, 2.96], "O61": [0.64, 0.36, 10.44], "O62": [7.05, 1.9, 10.59], "O66": [7.4, 4.56, 1.87], "O69": [3.91, 3.1, 2.36], "O70": [11.22, 6.09, 2.69], "O71": [7.91, 4.68, 10.01], "O72": [5.19, 4.63, 0.34], "Zr75": [6.65, 1.2, 4.59], "Zr79": [3.43, 1.13, 2.41], "Zr80": [-0.13, 2.22, 0.62], "Zr81": [8.0, 0.13, 10.8], "Zr82": [11.09, 1.06, 8.55], "Zr88": [9.68, 0.61, 2.91], "Zr91": [6.07, 0.34, 7.75], "Zr93": [7.45, 8.62, 2.41], "Zr100": [2.7, -0.09, 10.05], "Zr102": [1.34, 8.78, 6.68], "Zr103": [9.19, 5.25, 2.47], "Ni108": [8.1, 2.81, 1.12]}}]}